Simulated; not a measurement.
{"formula": "CaAgIn", "space_group": "P-62m", "property": "electric field gradients and quadrupole couplings", "method": {"name": "r²SCAN", "program": "dft", "known_error": "In our tests on 74 crystals, 83 quadrupole couplings of various elements lay typically 10% from the measured ones, and within 25% four times in five, though small ones can be far off."}, "notes": ["The gradients are for atoms at rest. Vzz is the tensor's principal value of largest size. A coupling is the size of eQVzz/h, for the isotope's tabulated quadrupole moment Q (Stone, IAEA, INDC(NDS)-0833, 2021). A site's number counts its element's sites in the structure's order.", "Spin–orbit coupling is left out, which can move the gradients at and beside In. In our tests it moved some heavy elements' by next to nothing, and Bi's in Bi₂Se₃ by over half."], "caution": "Some of these results are doubtful; see the notes after them.", "values": {"sites": {"Ca": {"Vzz_1e21_V_per_m2": -0.23, "asymmetry": 0.18, "isotope": "43Ca", "quadrupole_coupling_size_MHz": 0.231, "highest_NQR_line_MHz": 0.049}, "Ag1": {"Vzz_1e21_V_per_m2": null}, "Ag2": {"Vzz_1e21_V_per_m2": 11.0, "asymmetry": 0.0}, "In": {"Vzz_1e21_V_per_m2": -5.01, "asymmetry": 0.03, "Vzz_axis": "at right angles to c", "isotope": "115In", "quadrupole_coupling_size_MHz": 93.6, "highest_NQR_line_MHz": 15.6}}}, "structure": {"cell": {"a": 7.827, "c": 4.137}, "sites": [["Ca", "3f", 0.4059, 0, 0], ["Ag", "1a", 0, 0, 0], ["Ag", "2d", "1/3", "2/3", 0.5], ["In", "3g", 0.7443, 0, 0.5]], "relaxed_in": "r²SCAN", "starting_structure": "a calculated one from the Alexandria database"}, "ground_state": {"method": "r²SCAN", "program": "dft", "energy_above_hull_meV_per_atom": 19, "magnetic_order": "none"}, "notes_on_the_results": {"notes": ["In 10²¹ V/m², Vzz comes out as −0.01 (asymmetry 0.00) at Ag1. That isn't given as a value, since it changes much with the k-points.", "At In, a coarser mesh of k-points changes the gradient by 6%.", "Among the atoms of In, Vzz lies along 3 different directions.", "By Löwdin's projections, In's p orbital along the axis of Vzz holds 0.93 electrons, and the two across it 0.82 each on average. These counts move charge from anions to cations, so they compare only between sites with like neighbours, and to about 0.03 electron. In our tests an imbalance of under 0.2 electron followed the gradient poorly.", "At Ca and Ag2, a coarser mesh of k-points may change the gradient by up to a quarter, or by 0.04 × 10²¹ V/m² where it is small.", "The remaining notes are on the crystal's structure and ground state.", "The crystal lies 19 meV per atom above another structure of this formula, one built by analogy with a form of CaAuIn, in space group Pnma."]}, "run_times": {"this_property": ["r²SCAN single point with electric field gradients (9 atoms, 2,420 k-points): 23 s on 16 vCPUs (AMD EPYC).", "r²SCAN single point with electric field gradients (9 atoms, 960 k-points): 34 s on 4 vCPUs (AMD EPYC).", "r²SCAN single point (9 atoms, 588 k-points): 51 s on 4 vCPUs (AMD EPYC).", "Together these used 12 vCPU-minutes."]}}